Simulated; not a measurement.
{"formula": "BiTiSbO6", "space_group": "P312", "property": "electronic permittivity and Born charges", "method": {"name": "HSE06 perturbation theory, with the ions held, on the structure from r²SCAN", "program": "dft", "known_error": "In our tests of HSE06 on 19 crystals without moments, the electronic permittivity was typically 2% from the measured one, and at worst 35% too low."}, "notes": ["The indices and the reflectance, at normal incidence, hold well below the gap and above the vibrations, and the polarisability is by Clausius and Mossotti's relation. A single permittivity is a mean over directions, and the single index and the reflectance follow from the mean electronic permittivity. The principal indices are listed lowest first, and the birefringence is their spread.", "Tensors have x along a and y in the plane of a and b, and a Born tensor is that of the atom at its site's listed position, with a row for each direction of the field.", "The structure's stability wasn't tested in HSE06.", "The values leave out spin–orbit coupling.", "The remaining notes are on the crystal's structure and ground state.", "With spin–orbit coupling a gap in r²SCAN is usually too narrow, so it needn't be nearer the real one than the gap without."], "values": {"electronic_permittivity": 4.99, "refractive_index": 2.23, "principal_refractive_indices": [2.191, 2.255, 2.255], "birefringence": 0.064, "reflectance_below_the_gap": 0.146, "electronic_polarisability_Å3_per_formula_unit": 16.0, "electronic_permittivity_tensor": [[5.09, 0, 0], [0, 5.09, 0], [0, 0, 4.8]], "born_charges_e": [{"site": "Bi", "mean": 5.29, "tensor": [[4.95, 0, 0], [0, 4.95, 0], [0, 0, 5.98]]}, {"site": "Ti", "mean": 5.62, "tensor": [[6.06, 0, 0], [0, 6.06, 0], [0, 0, 4.72]]}, {"site": "Sb", "mean": 4.93, "tensor": [[5.5, 0, 0], [0, 5.5, 0], [0, 0, 3.81]]}, {"site": "O", "mean": -2.64, "tensor": [[-2.55, -0.17, 0.41], [-0.26, -2.95, -1.37], [0.37, -1.38, -2.42]]}]}, "structure": {"cell": {"a": 5.231, "c": 4.961}, "sites": [["Bi", "1a", 0, 0, 0], ["Ti", "1d", "1/3", "2/3", 0.5], ["Sb", "1f", "2/3", "1/3", 0.5], ["O", "6l", 0.0022, 0.3715, 0.2825]], "relaxed_in": "r²SCAN", "starting_structure": "a calculated one, made by putting other elements into a structure from the Materials Project or the Crystallography Open Database and relaxing it with the learned potential PET-OMat"}, "ground_state": {"method": "r²SCAN", "program": "dft", "energy_above_hull_meV_per_atom": 27, "magnetic_order": "none"}, "notes_on_the_results": {"notes": ["The remaining notes are on the crystal's structure and ground state.", "Without spin–orbit coupling, a wide gap in r²SCAN of an oxide of Bi is typically within about 10% of the measured edge of absorption."]}, "run_times": {"this_property": ["HSE06 single point (9 atoms, 4×4×4 k-mesh): 17 s on 16 vCPUs (Intel Xeon).", "HSE06 DFPT permittivity and Born charges with their ground state (9 atoms, 4×4×4 k-mesh, further k-points of its own for the field's response): 78 s on 16 vCPUs (Intel Xeon).", "Together these used 25 vCPU-minutes."]}}